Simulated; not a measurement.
{"series": "Zr(CH3)2Cp2* → Zr(CH2)(CH3)Cp2* + H* (Cp is cyclopentadienyl, C5H5), on the clean faces of conductors", "what_changes": "the face", "about": "These values are gathered from the members' own records, and the series may have further members that aren't given here. A pair of members is compared in the methods that have both. The methods disagree on it if two put it in opposite orders, each by more than any stated margin, and it's otherwise too close to tell if one is within that margin. Signs are counted likewise. A percentage is null where the mean size is within the margin. Agreement between methods doesn't show that they're right.", "quantities": [{"quantity": "the reaction's energy, in eV", "methods_and_checks": ["Plane-wave PAW DFT. rev-vdW-DF2 made the structures and vibrations, from starts that learned potentials proposed, and r²SCAN+rVV10, optB88-vdW and RPBE are single points on those structures. optB88-vdW is close kin to rev-vdW-DF2, so their agreement shows little, and RPBE has no dispersion, so it binds large fragments too weakly. A star marks what is adsorbed. Each fragment is alone in its cell on a clean face, where a film that grows is crowded and rough. Energies are electronic, with no zero-point energy unless they say so. Against 9 binding energies of H, O and small molecules on Ru, Rh and Ir, derived from measurements, the mean absolute error was 0.33 eV (29% of the mean size) in rev-vdW-DF2, 0.49 (43%) in r²SCAN+rVV10, 0.33 (29%) in optB88-vdW and 0.29 (25%) in RPBE. In rev-vdW-DF2, all of them were too strong. RPBE's error is mostly that of NH₃ and two alkanes, which it binds too weakly or not at all. In rev-vdW-DF2, 7 differences between them of over 0.2 eV (0.61 on average) were 25% off, and 100% had the right sign. So rev-vdW-DF2 missed our pass mark (0.2 eV and 25%, with differences under 50% off and 85% right in sign). Trends between faces are barely tested. No measured case had a halogen, a precursor or a large ligand, or was on Mo or a compound. In all 26 whole reactions that were checked against tabulated enthalpies (of metal halides, carbonyls and RuO₄), all four methods put the way from the gaseous precursor to the film too far uphill, by a mean 1.6 to 1.9 eV a molecule (47% to 57% of the mean size). Their spread doesn't show this error, and how it's shared among the steps is unknown."], "members": [{"member": "D0₂₃-ZrAl₃(110)", "note": "Zr(CH3)2Cp2* is taken as it lands from the gas, with no full bond from its Zr to the slab. A form with one may be much lower, and may be the one in which it lands on another face.", "rev-vdW-DF2": -0.74, "r²SCAN+rVV10": -0.75, "optB88-vdW": -0.74, "RPBE": -0.45}, {"member": "ZrSi₂(021)", "note": "Zr(CH3)2Cp2* is taken as it lands from the gas, with no full bond from its Zr to the slab. A form with one may be much lower, and may be the one in which it lands on another face.", "rev-vdW-DF2": -0.9, "r²SCAN+rVV10": -0.93, "optB88-vdW": -0.93, "RPBE": -0.64}], "agreement": {"margin": 0.05, "all methods but RPBE": {"on_each_member's_sign": {"agree": 2, "disagree": 0}, "on_each_pair's_order": {"agree": 1, "disagree": 0}}, "all methods": {"on_each_member's_sign": {"agree": 2, "disagree": 0}, "on_each_pair's_order": {"agree": 1, "disagree": 0}}, "r²SCAN+rVV10 against rev-vdW-DF2": {"on_each_member's_sign": {"agree": 2, "disagree": 0}, "on_each_pair's_order": {"agree": 1, "disagree": 0}, "mean_difference": -0.02, "mean_absolute_difference_as_percent_of_the_mean_size": 2.4, "mean_absolute_difference_in_changes_between_members_as_percent_of_their_mean_size": 12.5}, "optB88-vdW against rev-vdW-DF2": {"on_each_member's_sign": {"agree": 2, "disagree": 0}, "on_each_pair's_order": {"agree": 1, "disagree": 0}, "mean_difference": -0.015, "mean_absolute_difference_as_percent_of_the_mean_size": 1.8, "mean_absolute_difference_in_changes_between_members_as_percent_of_their_mean_size": 18.8}, "RPBE against rev-vdW-DF2": {"on_each_member's_sign": {"agree": 2, "disagree": 0}, "on_each_pair's_order": {"agree": 1, "disagree": 0}, "mean_difference": 0.275, "mean_absolute_difference_as_percent_of_the_mean_size": 33.5, "mean_absolute_difference_in_changes_between_members_as_percent_of_their_mean_size": 18.7}}}, {"quantity": "the barrier, as the rise from the reactants to the highest of them, the top and the products, in eV", "methods_and_checks": ["Plane-wave PAW DFT. rev-vdW-DF2 made the structures and vibrations, from starts that learned potentials proposed, and r²SCAN+rVV10, optB88-vdW and RPBE are single points on those structures. optB88-vdW is close kin to rev-vdW-DF2, so their agreement shows little, and RPBE has no dispersion, so it binds large fragments too weakly. A star marks what is adsorbed. Each fragment is alone in its cell on a clean face, where a film that grows is crowded and rough. Energies are electronic, with no zero-point energy unless they say so. Against 15 barriers of small molecules on Ru, Rh, Ir and NiAl, derived from measurements (three are those of functionals that match molecular beams, one of them RPBE), the mean absolute error was 0.41 eV (46% of the mean size) in rev-vdW-DF2, 0.50 (55%) in r²SCAN+rVV10, 0.35 (39%) in optB88-vdW and 0.16 (18%) in RPBE. On average rev-vdW-DF2 put the 7 from the gas 0.56 eV (77%) too low, the 5 splittings on the surface 0.29 eV (31%) too low and the 3 recombinations 0.28 eV (22%) too high. In rev-vdW-DF2, 29 differences between them of over 0.2 eV (0.87 on average) were 58% off, and 86% had the right sign. So rev-vdW-DF2 missed our pass mark (0.2 eV and 25%, with differences under 50% off and 85% right in sign). RPBE met it. Trends between faces are barely tested. No measured case had a halogen, a precursor or a large ligand, or was on Mo or a silicide. In all 26 whole reactions that were checked against tabulated enthalpies (of metal halides, carbonyls and RuO₄), all four methods put the way from the gaseous precursor to the film too far uphill, by a mean 1.6 to 1.9 eV a molecule (47% to 57% of the mean size). Their spread doesn't show this error, and how it's shared among the steps is unknown."], "members": [{"member": "D0₂₃-ZrAl₃(110)", "note": "Zr(CH3)2Cp2* is taken as it lands from the gas, with no full bond from its Zr to the slab. A form with one may be much lower, and may be the one in which it lands on another face. ", "rev-vdW-DF2": 0.92, "r²SCAN+rVV10": 1.06, "optB88-vdW": 0.94, "RPBE": 1.12}, {"member": "ZrSi₂(021)", "note": "Zr(CH3)2Cp2* is taken as it lands from the gas, with no full bond from its Zr to the slab. A form with one may be much lower, and may be the one in which it lands on another face.", "rev-vdW-DF2": 0.59, "r²SCAN+rVV10": 0.69, "optB88-vdW": 0.63, "RPBE": 0.89}], "agreement": {"margin": 0.05, "all methods but RPBE": {"on_each_member's_sign": {"agree": 2, "disagree": 0}, "on_each_pair's_order": {"agree": 1, "disagree": 0}}, "all methods": {"on_each_member's_sign": {"agree": 2, "disagree": 0}, "on_each_pair's_order": {"agree": 1, "disagree": 0}}, "r²SCAN+rVV10 against rev-vdW-DF2": {"on_each_member's_sign": {"agree": 2, "disagree": 0}, "on_each_pair's_order": {"agree": 1, "disagree": 0}, "mean_difference": 0.12, "mean_absolute_difference_as_percent_of_the_mean_size": 15.9, "mean_absolute_difference_in_changes_between_members_as_percent_of_their_mean_size": 12.1}, "optB88-vdW against rev-vdW-DF2": {"on_each_member's_sign": {"agree": 2, "disagree": 0}, "on_each_pair's_order": {"agree": 1, "disagree": 0}, "mean_difference": 0.03, "mean_absolute_difference_as_percent_of_the_mean_size": 4.0, "mean_absolute_difference_in_changes_between_members_as_percent_of_their_mean_size": 6.1}, "RPBE against rev-vdW-DF2": {"on_each_member's_sign": {"agree": 2, "disagree": 0}, "on_each_pair's_order": {"agree": 1, "disagree": 0}, "mean_difference": 0.25, "mean_absolute_difference_as_percent_of_the_mean_size": 33.1, "mean_absolute_difference_in_changes_between_members_as_percent_of_their_mean_size": 30.3}}}]}